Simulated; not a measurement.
{"formula": "Ca2Sb", "space_group": "I4/mmm", "property": "point defect", "of": {"defect": "Se on Sb's site"}, "method": {"name": "r²SCAN+rVV10 supercell at one k-point, searched from several starting structures in PBEsol, corrected for its size, and set against HSE06's band edges", "program": "VASP 6.6.1, with our DFT code for the band edges and the permittivity, and pydefect 0.10.1 for the correction", "known_error": "Twenty donors' levels were 0.15 eV from measured ones on average, but the seven deeper than 0.1 eV were 0.4 off and the worst 1.4; formation energies were 0.5 eV off for Schottky and Frenkel pairs, nearly all in halides, and a like calculation of neutral oxygen vacancies was 0.8 eV off; those tests had no host whose gap r²SCAN closes."}, "notes": ["Only the nearest neighbours are listed, so longer bonds may be left out."], "caution": "Some of these results are doubtful; see the notes after them.", "structure": {"cell": {"a": 4.74, "c": 16.645}, "sites": [["Ca", "4c", 0, 0.5, 0], ["Ca", "4e", 0, 0, 0.1752], ["Sb", "4e", 0, 0, 0.3644]], "relaxed_in": "r²SCAN+rVV10", "starting_structure": "a calculated one from the Materials Project"}, "values": {"host_band_gap_eV": 0.43, "stable_charges": [1, 0], "further_charges_may_be_stable": true, "transition_levels": [{"charges": "+1/0", "above_valence_band_eV": null, "below_conduction_band_eV": null}], "formation_energy_with_fermi_level_at_valence_band_top_eV": {"+1": 0.45, "0": null}, "formation_energy_with_fermi_level_in_mid_gap_eV": 0.67, "growth_for_these_energies": {"favours_the_defect": "most", "chemical_potentials_from_elements_at_0_K_eV": {"Se": -4.67, "Sb": -3.2}, "in_equilibrium_with": ["elemental Ca", "solid CaSe from the Materials Project"]}}, "ground_state": {"method": "r²SCAN+rVV10", "program": "our DFT code", "energy_above_hull_meV_per_atom": 0, "magnetic_order": "none"}, "notes_on_the_results": {"notes": ["Charges from +1 to −1 were calculated, in a supercell of 48 atoms whose images lie 9.5 Å apart. There, at one mean-value k-point, away from Γ, VASP relaxed ten defect structures with PBEsol, and then, with r²SCAN+rVV10, the best at each charge that the defect held. A relaxation stops, often at its first step in the second functional, once it is predicted to gain under 4 meV more in the first or 8 meV in the second, and that gain is counted. One that runs out of steps may have up to 50 meV left. The size correction (after Kumagai and Oba) uses a static permittivity of 17 to 20 by axis, from our DFT code's perturbation theory with r²SCAN. That functional gives this crystal a direct gap of only 0.19 eV, so the permittivity is a rough one, from a coarse k-mesh that avoids the points of high symmetry.", "Aligned by the mean electrostatic potential, HSE06's valence-band top lies 0.19 eV below r²SCAN+rVV10's, and its conduction-band bottom 0.17 eV above r²SCAN+rVV10's, whose gap is 0.08 eV with the supercell's settings. Spin–orbit coupling is left out, and may narrow that gap by up to a few tenths of an eV. Unless it is said below, a deep level stays put while those edges move, so its depth changes by that edge's shift.", "The level (+1/0) isn't settled: at a charge of 0, not every starting structure settled in the search for a distortion that traps its electron. It isn't known whether the defect can turn negative.", "At a charge of +1, it has 9 Ca at 3.14 to 3.54 Å, where Sb had 9 Ca at 3.15 to 3.42 Å.", "At a charge of −1 the extra electrons spread widely from each of the search's usual starting structures that settled in PBEsol, whose conduction band lies too low. So four distorted starting structures were relaxed again at a k-point where that band lies 0.66 eV higher. None gave a settled structure with those electrons localised in the gap. A DX centre isn't ruled out.", "These further numbers aren't settled. A state at a charge of 0 isn't counted, since a carrier might trap itself more deeply. If it is counted, then by r²SCAN+rVV10's own states, at +1, 0 and −1, (+1/0) lies 0.03 eV below the conduction-band bottom.", "These numbers aren't settled, and are only for information. With the Fermi level at the valence-band top, the formation energy came out at 0.86 eV or less at a charge of 0. A bound isn't a run's energy, but that of the next charge with a weakly bound carrier added.", "With the Fermi level at the valence-band top, the formation energy is 1.82 eV at a charge of −1. By these runs that charge is never stable, and in a larger cell the defect may not keep it.", "The remaining notes are on the crystal's structure and ground state.", "In r²SCAN+rVV10, a gap as narrow as this crystal's is often half the real one, or less."]}, "run_times": {"this_property": ["Our DFT code, r²SCAN single point, 2 runs (6 atoms): 4 s (75 k-points) and 7 s (243 k-points) on 4 vCPUs (AMD EPYC).", "Our DFT code, r²SCAN single point with band energies, 2 runs (6 atoms, 147 k-points): 8 s (bands at 10 k-points) and 9 s (bands at 67 k-points) on 4 vCPUs (AMD EPYC).", "Our DFT code, HSE06 single point with band energies, 2 runs (6 atoms, 72 k-points): 44 s (bands at 2 k-points) and 61 s (bands at 3 k-points) on 16 vCPUs (Intel Xeon).", "Our DFT code, r²SCAN single point with band energies (6 atoms, 147 k-points, bands at 4 k-points): 11 s on 4 vCPUs (Intel Xeon).", "Our DFT code, r²SCAN DFPT permittivity and Born charges with their ground state (6 atoms, 75 k-points): 7.8 min on 4 vCPUs (Intel Xeon).", "Our DFT code, r²SCAN DFPT Γ-point phonons with their ground state (6 atoms, 75 k-points): 21 min on 4 vCPUs (Intel Xeon).", "pydefect, finite-size charge corrections, 10 runs: 2 to 3 s each on 4 vCPUs (AMD EPYC), summing to 28 s.", "Its runs, timed or not, include those on the perfect crystal, and any on an element, but not those behind its hull of competing phases."]}}